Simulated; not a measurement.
{"formula": "Sm5Ga3", "space_group": "P4/ncc", "property": "relaxed structure and formation energy", "method": {"name": "r²SCAN", "program": "our DFT code", "known_error": "On compounds of trivalent lanthanides with 4f in the core in our tests, it missed measured volumes by 1.5% and five formation enthalpies by 0.1 eV per atom on average. Its competing phases and elements may have used any of our builds. Put on one zero, their energies agreed within 0.13 meV per atom in nine of ten, but about one magnetic run in fifty ended in another state."}, "notes": ["The hull is built from a list of measured and predicted phases of these elements, in the same method. Most of those were relaxed by a learned potential and then loosely by DFT, which in a few left the potential's cell as it was.", "The states at the Fermi level are averaged over about 0.1 eV.", "A label such as Sm1 counts that element's sites, in the structure's order.", "Sm is calculated as trivalent, with its 4f electrons held in the core, so their moment and levels are left out. Its PAW file is pslibrary's, regenerated with an added f projector that was set by agreement with VASP."], "caution": "Some of these results are doubtful; see the notes after them.", "structure": {"origin_choice": 2, "cell": {"a": 7.769, "c": 14.394}, "sites": [["Sm", "4c", 0.25, 0.25, 0.2208], ["Sm", "16g", 0.0649, 0.5922, 0.1037], ["Ga", "4c", 0.25, 0.25, 0.0059], ["Ga", "8f", 0.1305, 0.8695, 0.25]], "relaxed_in": "r²SCAN", "before_relaxation": {"source": "a measured one from the Crystallography Open Database", "space_group": "P4/ncc", "origin_choice": 2, "cell": {"a": 7.803, "c": 14.188}, "sites": [["Sm", "4c", 0.25, 0.25, 0.231], ["Sm", "16g", 0.0722, 0.5898, 0.1012], ["Ga", "4c", 0.25, 0.25, 0.0037], ["Ga", "8f", 0.1298, 0.8702, 0.25]]}}, "values": {"formation_energy_eV_per_atom": -0.56, "energy_above_hull_meV_per_atom": 2, "band_gap_eV": 0.0, "states_at_fermi_level_per_eV_per_atom": 0.7, "unenhanced_sommerfeld_coefficient_mJ_per_K2_per_mol_of_atoms": 1.64, "density_g_per_cm3": 7.35, "volume_Å3_per_atom": 27.15, "magnetic_order_without_4f_moments": "ferromagnetic", "kind_of_order_is_decided_in_this_method": false, "net_moment_without_4f_moments_μB_per_formula_unit": 0.25, "dimensions_of_bonding": 3, "is_polar": false, "nearest_neighbours_Å": {"Ga–Ga": 2.63, "Sm–Ga": 3.06}, "neighbours": {"Sm1": "5 Ga (1 at 3.09 and 4 at 3.13 Å) and 8 Sm (4 at 3.46 and 4 at 3.72 Å)", "Sm2": "5 Ga at 3.06 to 3.33 Å and 6 Sm at 3.46 to 3.87 Å", "Ga1": "9 Sm (1 at 3.09, 4 at 3.16 and 4 at 3.33 Å)", "Ga2": "1 Ga at 2.63 Å and 8 Sm at 3.06 to 3.18 Å"}, "lowest_mixture_of_other_formulas": [{"formula": "Sm3Ga2", "space_group": "I4/mcm", "share_of_atoms": 0.938, "formation_energy_eV_per_atom": -0.599, "structure_is_from": "the Materials Project"}, {"formula": "Sm", "share_of_atoms": 0.062}], "energy_above_that_mixture_meV_per_atom": 2}, "measured": ["Measured at an unlisted temperature: a = 7.803 Å and c = 14.188 Å (Feng et al., Acta Crystallographica C, 2005; COD 2015028). The relaxed volume is 0.6% larger. In the measured cell, the relaxed fractional coordinates put every atom within 0.15 Å of its measured place.", "Measured: volume 26.99 Å³/atom (293 K, diffraction)."], "notes_on_the_results": {"notes": ["DFT reaches this structure both by itself and after a learned potential has taken the relaxation's first steps. No distortion of lower symmetry was looked for, except any that an order of spins or orbitals brings, so the crystal may be unstable against one.", "Its only moments lie outside the 4f shells of Sm. The real crystal's order would be set by the 4f moments, which are left out.", "The formation energy is relative to rhombohedral Sm (with weak antiferromagnetic 5d moments in r²SCAN; another order or stacking of that metal may lie slightly lower) and α-Ga.", "Another structure of this formula, one from the Materials Project in space group I4/mcm, lies 12 meV per atom above the crystal.", "The relaxed crystal is itself among the listed phases, one from the Materials Project, and the Materials Project or the COD lists a sample in its space group.", "Formation energies here have false steps from one lanthanide to the next. The energy above the hull mostly cancels these steps. These calculations overstate the lanthanides' contraction.", "The magnetic order is undecided, since a rougher run with opposed spins, which are slight within the atomic spheres, ended near or below parallel spins and wasn't followed up. DFT often gives a metal weak moments, outside its 4f shells, that the real one lacks, so this one's may not be real. In the real crystal, ordered 4f spins can induce such weak moments, and set their order.", "Its lanthanide's own metal may have a lower magnetic order or stacking than we have counted, which could raise the energy above the hull slightly."]}, "run_times": {"relaxation_and_ground_state": ["The learned potential PET-OMat, first guess at the structure, which DFT may not use (32 atoms): 9 s on 4 vCPUs (AMD EPYC).", "Our DFT code, r²SCAN single point, 12 runs: from 11 s (32 atoms, 75 k-points, light settings) to 4.4 min (32 atoms, 75 k-points, spin-polarised, light settings) on 16 vCPUs (AMD EPYC), summing to 19 min.", "Our DFT code, r²SCAN single point (32 atoms, 18 k-points, spin-polarised): 2.1 min on 4 vCPUs (AMD EPYC).", "Our DFT code, r²SCAN relaxation, 3 runs (32 atoms, spin-polarised): from 64 s (16 k-points, 5 steps) to 2.5 min (75 k-points, 6 steps) on 16 vCPUs (AMD EPYC), summing to 4.7 min.", "Our DFT code, r²SCAN single point with band energies (32 atoms, 100 k-points, bands at 58 k-points, spin-polarised): 2.1 min on 16 vCPUs (AMD EPYC).", "Together these used 7.1 vCPU-hours."]}}